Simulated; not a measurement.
{"formula": "BaAg3Ga", "space_group": "Fmm2", "property": "optical response and colour of a metal", "method": {"name": "r²SCAN", "program": "dft", "known_error": "In our tests on 21 metals, its reflectance near 633 nm missed the measured one by 4 percentage points in the median, but by 19 to 28 in copper, TiN and AuAl₂, and in an earlier test by 38 in VN."}, "notes": ["The spectrum is that of independent particles, without local fields or spin–orbit coupling. The free electrons' damping isn't calculated, but taken as 0.1 eV. The transitions between bands are smeared by 0.1 eV, and their lifetimes, which would smooth peaks and dips, are left out.", "A reflectance is a flat surface's at normal incidence, and the colour is that of its mirror reflection in daylight. They and ε are means over polarisations. The film is free-standing and has that mean ε, and the sunlight is AM1.5G. The sphere is far smaller than the wavelength, and a value for a range is a mean over photon energy. The dip is the lowest clear local minimum from 390 to 750 nm, and its place is only rough.", "r²SCAN puts the filled d bands of Ag too high, so any transitions from them begin too low, in a true metal by some tenths of an eV.", "The lowest plasmon is taken as the first energy at which ε₁ rises through zero with an ε₂ under 2, or under 5 if that zero is sharp. The strongest peak of energy loss can lie far higher."], "values": {"unscreened_plasma_energy_of_free_electrons_eV": 3.49, "least_unscreened_plasma_energy_over_polarisations_eV": 3.23, "polarisation_of_plasmon_and_onset": "along b", "lowest_plasmon_eV": 7.95, "interband_onset_eV": null, "reflectance_percent": {"450 nm": 59, "550 nm": 62, "633 nm": 65, "650 nm": 66}, "permittivity_at_633_nm": {"ε1": -10, "ε2": 16}, "dip_in_reflectance": {"wavelength_nm": 560, "reflectance_percent": 61}, "interband_ε2": {"0.5 eV": 65, "0.75 eV": 46, "1 eV": 41, "1.25 eV": 30, "1.5 eV": 26, "2 eV": 15, "3 eV": 6.6, "5 eV": 4.4}, "plasmonic_quality_−ε1/ε2_at_633_nm": 0.63, "colour_CIELAB": {"L*": 83, "a*": -2, "b*": 4, "C*": 4}, "sunlight_absorbed_by_an_opaque_piece_percent": 36, "daylight_through_a_10_nm_film_percent": 30, "width_of_hyperbolic_range_eV": 0.0, "absorption_of_a_small_sphere_in_water_um2_per_um3": {"400 to 700 nm": 27, "700 to 1350 nm": 5.0}, "mean_interband_ε2_from_800_to_2500_nm": 40}, "structure": {"cell": {"a": 6.878, "b": 6.951, "c": 10.081}, "sites": [["Ba", "4a", 0, 0, 0], ["Ag", "4a", 0, 0, 0.3844], ["Ag", "8b", 0.25, 0.25, 0.2421], ["Ga", "4a", 0, 0, 0.6447]], "relaxed_in": "r²SCAN", "starting_structure": "a calculated one from the Alexandria database"}, "ground_state": {"method": "r²SCAN", "program": "dft", "energy_above_hull_meV_per_atom": 30, "magnetic_order": "none"}, "notes_on_the_results": {"notes": ["The free electrons' plasma energy is 3.49 eV (3.6 along a, 3.7 along b and 3.2 along c). The plasmon is given for light polarised along b, where the crystal conducts best. With the transitions between bands, the lowest plasmon lies at 7.95 eV, where that polarisation's ε₁ rises through zero and ε₂, with the free electrons' part, is 1.6. By axis, the lowest plasmons are: 7.96 eV (a zero at 4.25 eV is too damped) along a, 7.95 eV along b and 7.92 eV (a zero at 0.80 eV is too damped) along c.", "Up to 8 eV, the mean ε₂ of the transitions between bands has local peaks of 69 at 0.4 eV and 4.8 at 4.6 eV. For light polarised along b, the ε₂ of the transitions between bands is already over 1 at 0.3 eV, the lowest energy that is looked at, so no onset is given. A clear window, in which it stays under 1 just above the plasmon, is looked for only where the plasmon lies under 5 eV.", "Between 0.5 and 5 eV, a small sphere of it in water absorbs with its most prominent peak at 3.64 eV, where its cross-section for each volume is 91 μm² per μm³ and ε is −2.8 + 3.9i for the polarisation that absorbs most. The sphere's plasmon needs ε₁ near −3.5 and a small ε₂.", "From 5.09 eV to 5.54 eV, ε₁ is negative for one polarisation and positive for another, and that is the widest of several such stretches. But to count as hyperbolic it has to be larger in size than ε₂ in both, and no such range is 0.05 eV wide. Within that stretch it comes nearest at 5.25 eV, where ε is −1.1 + 4.1i along a, −1.1 + 4.1i along b and 0.99 + 3.5i along c."]}, "run_times": {"this_property": ["r²SCAN single point with independent-particle optics (5 atoms, 600 k-points, 40 empty bands, k·p interpolation between the k-points): 13 min on 4 vCPUs (AMD EPYC)."]}}